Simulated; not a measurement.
{"formula": "YTaGe", "space_group": "I4/mmm", "property": "altermagnetism and spin splitting", "method": {"name": "r²SCAN", "program": "dft", "known_error": "Its classing of a given order agreed with a second analysis for all 137 antiferromagnets in our tests, so it is as sure as the calculated order and structure."}, "notes": ["These values belong to the calculated collinear order, which may well not be the real one, and another order would have others.", "The values leave out spin–orbit coupling.", "The remaining notes are on the crystal's structure and ground state.", "r²SCAN can give a metal moments that are too large, or that the real one lacks, and can choose the wrong order."], "caution": "The crystal's structure or ground state is in some doubt; see the notes after the results.", "values": {"is_altermagnet": false, "largest_spin_moment_within_a_sphere_μB": 0.18}, "structure": {"cell": {"a": 4.001, "c": 15.821}, "sites": [["Y", "4e", 0, 0, 0.1752], ["Ta", "4c", 0, 0.5, 0], ["Ge", "4e", 0, 0, 0.3771]], "relaxed_in": "r²SCAN", "starting_structure": "a calculated one from the Alexandria database"}, "ground_state": {"method": "r²SCAN", "program": "dft", "energy_above_hull_meV_per_atom": 37, "magnetic_order": "antiferromagnetic"}, "notes_on_the_results": {"notes": ["In the calculated order, spins are parallel out to 4.00 Å, and opposed in all of the Y–Y pairs at 5.54 Å and in none at 5.66 Å. The real crystal's pattern can be another.", "It isn't an altermagnet, since a translation takes one spin's atoms to the other's, which makes the two spins' bands the same at every k-point. None of the orders that were searched is one.", "The remaining notes are on the crystal's structure and ground state.", "Another structure of this formula, one from OQMD in space group P4/nmm, lies 32 meV per atom below the crystal."]}}